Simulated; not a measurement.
{"formula": "Hf4CoZn3", "space_group": "P4/mmm", "property": "plasma frequency and Fermi velocity", "method": {"name": "r²SCAN", "program": "The DFT code and BoltzTraP2 26.3.1", "known_error": "In our tests on 28 metals, its plasma frequencies missed the measured ones by 13% in the median and were mostly too high, most of all in the magnets Fe and FeSn, at 1.7 and 2.6 times the measured."}, "notes": ["BoltzTraP2 interpolated the bands from 900 irreducible k-points. The sums over the Fermi surface are at 300 K, without spin–orbit coupling. The plasma frequency is Drude's, unscreened. All electrons are taken to have one mean free path λ, which isn't calculated. Correlations that make electrons heavier are left out.", "These are the figures of the magnetic order that is given, and can change much with that order.", "The remaining notes are on the crystal's structure and ground state.", "r²SCAN puts the magnetic metals Cr, Fe and Co too low in energy beside many of their compounds, so one that has been made can seem unstable, most of all where that element is among its competing phases.", "r²SCAN can give a metal moments that are too large, or that the real one lacks, and can choose the wrong order."], "caution": "The crystal's structure or ground state is in some doubt; see the notes after the results.", "structure": {"cell": {"a": 3.236, "c": 13.168}, "sites": [["Hf", "2g", 0, 0, 0.118], ["Hf", "2g", 0, 0, 0.3728], ["Co", "1c", 0.5, 0.5, 0], ["Zn", "1d", 0.5, 0.5, 0.5], ["Zn", "2h", 0.5, 0.5, 0.2454]], "relaxed_in": "r²SCAN", "starting_structure": "a calculated one from the Alexandria database"}, "values": {"plasma_frequency_eV": 2.54, "rms_fermi_velocity_1e5_m_per_s": 2.49, "resistivity_times_mean_free_path_1e-16_ohm_m2": 22.5, "lowest_plasma_frequency_eV": 2.01, "highest_plasma_frequency_eV": 2.77, "resistivity_times_mean_free_path_along_best_axis_1e-16_ohm_m2": 19.7, "resistivity_times_mean_free_path_along_worst_axis_1e-16_ohm_m2": 32.0, "spin_polarisation_of_current_percent": 11}, "ground_state": {"method": "r²SCAN", "program": "dft", "energy_above_hull_meV_per_atom": 23, "magnetic_order": "ferromagnetic", "kind_of_order_is_decided_in_this_method": false}, "notes_on_the_results": {"notes": ["The plasma frequency is 2.77 eV in the ab plane and 2.01 along c, with a root mean square of 2.54.", "The resistivity times λ is 19.7 × 10⁻¹⁶ Ω m² in the ab plane and 32.0 along c, with a harmonic mean of 22.5.", "The mean plasma frequency is 1.90 eV for the majority spin and 1.69 eV for the minority spin, which add in squares. In these sums the two spins have 0.49 and 0.20 states per eV and atom, with root-mean-square velocities of 2.20 and 3.09 × 10⁵ m/s. With one relaxation time, the current's spin polarisation is 11%, in favour of the majority spin.", "The remaining notes are on the crystal's structure and ground state.", "The magnetic order is undecided, since the lowest states are too close to rank with confidence."]}, "run_times": {"this_property": ["r²SCAN single point with band energies, 7 runs (8 atoms, 800 k-points, spin-polarised): from 18 s (bands at 70 k-points) to 39 s (bands at 320 k-points) on 16 vCPUs (AMD EPYC), summing to 3.3 min.", "BoltzTraP2, band interpolation and Boltzmann transport, 4 runs (8 atoms): from 4 s (11 bands, 162 irreducible k-points) to 12 s (12 bands, 900 irreducible k-points) on 4 vCPUs (AMD EPYC), summing to 27 s.", "Together these used 54 vCPU-minutes."]}}